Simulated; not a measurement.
{"formula": "LaY2Pd9", "space_group": "P4/mmm", "property": "optical response and colour of a metal", "method": {"name": "r²SCAN", "program": "dft", "known_error": "In our tests on 21 metals, its reflectance near 633 nm missed the measured one by 4 percentage points in the median, but by 19 to 28 in copper, TiN and AuAl₂, and in an earlier test by 38 in VN."}, "notes": ["The spectrum is that of independent particles, without local fields or spin–orbit coupling. The free electrons' damping isn't calculated, but taken as 0.1 eV. The transitions between bands are smeared by 0.1 eV, and their lifetimes, which would smooth peaks and dips, are left out.", "A reflectance is a flat surface's at normal incidence, and the colour is that of its mirror reflection in daylight. They and ε are means over polarisations. The film is free-standing and has that mean ε, and the sunlight is AM1.5G. The sphere is far smaller than the wavelength, and a value for a range is a mean over photon energy.", "r²SCAN misplaces the f levels of La, so the transitions from or to them are unreliable.", "The lowest plasmon is taken as the first energy at which ε₁ rises through zero with an ε₂ under 2, or under 5 if that zero is sharp. The strongest peak of energy loss can lie far higher."], "structure": {"cell": {"a": 4.134, "c": 12.371}, "sites": [["La", "1a", 0, 0, 0], ["Y", "2g", 0, 0, 0.3376], ["Pd", "1c", 0.5, 0.5, 0], ["Pd", "2e", 0, 0.5, 0.5], ["Pd", "2h", 0.5, 0.5, 0.3354], ["Pd", "4i", 0, 0.5, 0.1727]], "relaxed_in": "r²SCAN", "starting_structure": "a calculated one from the Alexandria database"}, "values": {"unscreened_plasma_energy_of_free_electrons_eV": 4.15, "least_unscreened_plasma_energy_over_polarisations_eV": 3.72, "polarisation_of_plasmon_and_onset": "across c", "lowest_plasmon_eV": 1.02, "interband_onset_eV": null, "width_of_clear_window_above_plasmon_eV": 0.0, "reflectance_percent": {"450 nm": 56, "550 nm": 49, "633 nm": 44, "650 nm": 43}, "permittivity_at_633_nm": {"ε1": 17, "ε2": 14}, "interband_ε2": {"0.5 eV": 9.7, "0.75 eV": 2.5, "1 eV": 1.2, "1.25 eV": 1.6, "1.5 eV": 8.1, "2 eV": 14, "3 eV": 21, "5 eV": 11}, "colour_CIELAB": {"L*": 75, "a*": -1, "b*": -7, "C*": 7}, "sunlight_absorbed_by_an_opaque_piece_percent": 52, "daylight_through_a_10_nm_film_percent": 21, "width_of_hyperbolic_range_eV": 0.0, "absorption_of_a_small_sphere_in_water_um2_per_um3": {"400 to 700 nm": 8.4, "700 to 1350 nm": 6.2}, "mean_interband_ε2_from_800_to_2500_nm": 3.4}, "ground_state": {"method": "r²SCAN", "program": "dft", "energy_above_hull_meV_per_atom": 2, "magnetic_order": "none"}, "notes_on_the_results": {"notes": ["The free electrons' plasma energy is 4.15 eV (4.4 across c and 3.7 along c). The plasmon is given for light polarised across c, where the crystal conducts best. With the transitions between bands, the lowest plasmon lies at 1.02 eV, where that polarisation's ε₁ rises through zero and ε₂, with the free electrons' part, is 2.8. With such a loss a zero counts only if its width is under a fifth of its energy, and this one's width is 0.11 eV, which depends on the assumed damping. By axis, the lowest plasmons are: 1.02 eV across c and 1.04 eV along c.", "Up to 8 eV, the mean ε₂ of the transitions between bands has local peaks of 27 at 2.7 eV and 15 at 4.3 eV. For light polarised across c, the ε₂ of the transitions between bands is already over 1 at 0.3 eV, the lowest energy that is looked at, so no onset is given. It is over 1 at the plasmon, so no clear window, in which it would stay under 1, opens there.", "Between 0.5 and 5 eV, a small sphere of it in water absorbs with its most prominent peak at 0.97 eV, where its cross-section for each volume is 31 μm² per μm³ and ε is −3.5 + 3.3i for the polarisation that absorbs most. By 5 eV that cross-section has risen further, to 49. The sphere's plasmon needs ε₁ near −3.5 and a small ε₂.", "From 2.76 eV to 2.90 eV, ε₁ is negative for one polarisation and positive for another, and that is the widest of several such stretches. But to count as hyperbolic it has to be larger in size than ε₂ in both, and no such range is 0.05 eV wide. Within that stretch it comes nearest at 2.86 eV, where ε is 1.9 + 26i across c and −1.6 + 23i along c."]}, "run_times": {"this_property": ["r²SCAN single point with independent-particle optics (12 atoms, 288 k-points, 229 bands, k·p interpolation between the k-points): 5.1 min on 4 vCPUs (AMD EPYC)."]}}